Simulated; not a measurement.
{"formula": "HgCd3O4", "space_group": "Pmn2_1", "property": "band gap", "method": {"name": "HSE06, without phonons or spin–orbit coupling, but for the values that name the coupling", "program": "dft", "known_error": "In our tests on 31 oxides and halides of Zn, Cd, Ga, In, Ge, Sn or Sb, HSE06's gap was nearly always narrower than the measured one, by 0.55 eV on average."}, "notes": ["The change that spin–orbit coupling makes to the gap is from HSE06 made self-consistent with it."], "caution": "The crystal's structure or ground state is in some doubt; see the notes after the results.", "structure": {"cell": {"a": 7.36, "b": 6.37, "c": 5.66}, "sites": [["Hg", "2a", 0, 0.1674, 0], ["Cd", "2a", 0, 0.835, 0.4926], ["Cd", "4b", 0.2489, 0.3326, 0.4929], ["O", "2a", 0, 0.1661, 0.589], ["O", "2a", 0, 0.8243, 0.1002], ["O", "4b", 0.2434, 0.6626, 0.6007]], "relaxed_in": "r²SCAN", "starting_structure": "a calculated one from the Alexandria database"}, "values": {"band_gap_eV": 0.6, "gap_type": "direct", "valence_top_at": "Γ", "conduction_bottom_at": "Γ", "least_direct_gap_eV": 0.6, "band_gap_with_spin_orbit_eV": 0.55, "least_direct_gap_with_spin_orbit_eV": 0.55}, "ground_state": {"method": "r²SCAN", "program": "dft", "energy_above_hull_meV_per_atom": 113, "band_gap_eV": 0.0, "band_gap_with_spin_orbit_eV": 0.0, "magnetic_order": "none"}, "notes_on_the_results": {"notes": ["The structure was relaxed as a metal's, since r²SCAN leaves it no gap.", "The remaining notes are on the crystal's structure and ground state.", "The ground state's bands, in r²SCAN, touch or overlap only slightly, and that functional can close a real gap."]}, "run_times": {"this_property": ["HSE06 single point with band energies, 6 runs (16 atoms): from 27 s (24 k-points, bands at 2 k-points) to 94 s (64 k-points, bands at 1 k-point) on 16 vCPUs, summing to 5.4 min.", "HSE06+SOC single point with band energies, 2 runs (16 atoms, 36 k-points): 5.3 min (bands at 2 k-points) and 6.5 min (bands at 7 k-points) on 32 vCPUs (AMD EPYC).", "Together these used 7.8 vCPU-hours."]}}